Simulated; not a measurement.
{"formula": "K3Tm2BiTe6", "space_group": "C2/m", "property": "effective masses", "method": {"name": "r²SCAN+rVV10 without spin–orbit coupling or phonons, as the bare bands' conductivity masses, averaged over each edge's carriers at 300 K", "program": "Our DFT code and BoltzTraP2 26.3.1", "known_error": "Without spin–orbit coupling, masses in compounds of Tl, Pb, Bi, Po or At can be far off, and in our tests on two lead chalcogenides were about four times the measured ones or more."}, "notes": ["A carrier's mass is the harmonic mean over directions.", "The distance to the next band is the least at one k-point, among the states within 0.1 eV of the edge.", "Spin–orbit coupling on its heavy atoms can change the masses markedly.", "Real 4f levels, which are left out, can lie within the gap, and then take the place of a band edge.", "Coordinates of k are in the reciprocal axes of the conventional cell.", "The remaining notes are on the crystal's structure and ground state.", "Tm is calculated as trivalent, with its 4f electrons held in the core, so their moment and levels are left out. Its PAW file is pslibrary's, regenerated with an added f projector that was set by agreement with VASP.", "Tm's empty 4f level may really lie below the conduction band, and narrow the gap.", "Without spin–orbit coupling, the gap in r²SCAN+rVV10 of a compound of Pb, Bi or Po can be far wider than the real one, as it is in PbTe and Bi₂Te₃.", "With spin–orbit coupling a gap in r²SCAN+rVV10 is usually too narrow, so it needn't be nearer the real one than the gap without.", "The ground state's values with spin–orbit coupling are our DFT code's without it, plus the changes that VASP finds in r²SCAN, since our DFT code can't add it with our PAW files that hold 4f electrons in the core."], "caution": "The crystal's structure or ground state is in some doubt; see the notes after the results.", "structure": {"cell": {"a": 7.725, "b": 13.379, "c": 8.491, "beta": 107.65}, "sites": [["K", "2a", 0, 0, 0], ["K", "4g", 0, 0.3366, 0], ["Tm", "4h", 0, 0.1672, 0.5], ["Bi", "2d", 0, 0.5, 0.5], ["Te", "4i", 0.2285, 0, 0.7091], ["Te", "8j", 0.2408, 0.3295, 0.7106]], "relaxed_in": "r²SCAN+rVV10", "starting_structure": "a calculated one from the Alexandria database"}, "values": {"electron_mass_mₑ": 1.0, "electron_masses_by_direction_mₑ": {"at 9° from the normal to the ab plane": 0.69, "at 9° from a": 1.2, "along b": 1.4}, "electron_density_of_states_mass_mₑ": 1.7, "effective_density_of_conduction_states_at_300_K_per_cm3": 5.4e+19, "conduction_bottom_at": "zone-boundary point k = (0, 1, 0)", "distance_to_the_next_conduction_band_eV": 0.07, "hole_mass_mₑ": 1.7, "hole_masses_by_direction_mₑ": {"along a": 1.3, "along b": 1.3, "normal to the ab plane": 4.6}, "hole_density_of_states_mass_mₑ": 3.7, "effective_density_of_valence_states_at_300_K_per_cm3": 1.8e+20, "valence_top_at": "near k = (0.13, 0.11, −0.04)", "distance_to_the_next_valence_band_eV": 0.0}, "ground_state": {"method": "r²SCAN+rVV10", "program": "our DFT code", "energy_above_hull_meV_per_atom": 3, "magnetic_order_without_4f_moments": "none"}, "notes_on_the_results": {"notes": ["The remaining notes are on the crystal's structure and ground state.", "The ground state's band edges weren't searched for again with spin–orbit coupling, so its gap with that may be too wide."]}, "run_times": {"this_property": ["Our DFT code, r²SCAN+rVV10 single point with band energies, 5 runs (12 atoms, 3×3×3 k-mesh): from 13 s (bands at 46 k-points) to 53 s (bands at 320 k-points) on 16 vCPUs (Intel Xeon), summing to 3.1 min.", "Our DFT code, r²SCAN+rVV10 single point with band energies (12 atoms, 3×3×3 k-mesh, bands at 1 k-point): 20 s on 4 vCPUs (Intel Xeon).", "BoltzTraP2, band interpolation and Boltzmann transport (12 atoms, 8 bands, 548 irreducible k-points): 6 s on 4 vCPUs (Intel Xeon).", "Together these used 51 vCPU-minutes."]}}